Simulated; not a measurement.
{"formula": "Cs6OsP4", "space_group": "P6_3mc", "property": "Mössbauer parameters", "of": {"nucleus": "189Os"}, "method": {"name": "r²SCAN+rVV10", "program": "dft", "known_error": "These runs use the DFT code's usual PAW data, as the ground state did."}, "notes": ["The parameters are for atoms at rest. Velocities are for the γ ray of 36.2 keV. The coupling is eQVzz, for the ground level's tabulated quadrupole moment Q of +860 mb (Stone, IAEA, INDC(NDS)-0833, 2021).", "The hyperfine field rests on the calculated magnetic order, leaves out its orbital and dipolar parts, which can be as large, and isn't given as a value. It has hardly been tested at this nucleus, and may be several times off.", "The isomer shift is against a source of ¹⁸⁹Ir, from the density at the nucleus by a straight line that is fitted to the measured shifts of 5 sites. So few sites, none of them in an alloy, make the known error itself unsure, and three of them are complex ions, which we calculated in salts of our own choice. We haven't compared this nucleus's calculated couplings with measured ones.", "Spin–orbit coupling is left out, which can move the gradients at and beside Os. In our tests it moved some heavy elements' by next to nothing, and Bi's in Bi₂Se₃ by over half.", "The gradients are those of the magnetic state, whose order, uneven filling of the orbitals or slight distortion can give a site a gradient or an asymmetry that the structure's symmetry forbids.", "The gradient at Os depends on how its open d shell is filled, which spin–orbit coupling, left out here, can change. In our tests on four salts of Fe with nearly degenerate d orbitals, the splittings were mostly 1.6 to 3 times too large.", "A range runs over a site's atoms, which the magnetic state makes differ.", "The remaining notes are on the crystal's structure and ground state.", "The magnetic orders were compared without spin–orbit coupling, which is strong on Os, and can change which is lowest.", "r²SCAN+rVV10 can give a metal moments that are too large, or that the real one lacks, and can choose the wrong order."], "structure": {"cell": {"a": 10.638, "c": 8.591}, "sites": [["Cs", "6c", 0.1441, 0.8559, 0], ["Cs", "6c", 0.4627, 0.5373, 0.3109], ["Os", "2b", "1/3", "2/3", 0.7087], ["P", "2b", "1/3", "2/3", 0.9713], ["P", "6c", 0.2173, 0.7827, 0.6266]], "relaxed_in": "r²SCAN+rVV10", "starting_structure": "a guess, made by putting other elements into another crystal's structure, and relaxing or resizing it with learned potentials"}, "values": {"sites": {"Os": {"isomer_shift_mm_per_s": -1.33, "quadrupole_coupling_mm_per_s": {"from": -0.82, "to": -0.28}, "Vzz_1e21_V_per_m2": {"from": -1.15, "to": -0.39}, "asymmetry": {"from": 0.53, "to": 0.73}, "contact_hyperfine_field_T": null}}}, "ground_state": {"method": "r²SCAN+rVV10", "program": "dft", "energy_above_hull_meV_per_atom": 26, "magnetic_order": "antiferromagnetic"}, "notes_on_the_results": {"notes": ["At Os the calculation gives a contact hyperfine field of size 6.4 T.", "By Löwdin's projections in the DFT code, Os's d orbitals hold 6.76 electrons, and dxy + dx²−y² − (dxz + dyz)/2 − dz² is −0.05, with z along the axis of Vzz. These counts move charge from anions to cations, so they compare only between sites with like neighbours, and to about 0.03 electron. A positive imbalance makes Vzz more positive, but uneven p orbitals, which aren't counted, often outweigh it."]}, "run_times": {"this_property": ["r²SCAN+rVV10 single point with electric field gradients (44 atoms, 60 k-points, spin-polarised): 7.2 min on 16 vCPUs (Intel Xeon).", "r²SCAN+rVV10 single point with electric field gradients on a coarser k-mesh as a check (44 atoms, 36 k-points, spin-polarised): 7.1 min on 16 vCPUs (Intel Xeon).", "r²SCAN+rVV10 single point (44 atoms, 108 k-points, spin-polarised): 23 min on 16 vCPUs (Intel Xeon).", "Together these used 9.9 vCPU-hours."]}}